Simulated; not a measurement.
{"series": "A molecule parts over two of the surface's atoms (the proton's relay: H₂O; the surface: amorphous InGaZnO₄ with 6.9 OH per nm²; the atoms to which its halves are drawn: In and OH)", "what_changes": "the etchant", "about": "These values are gathered from the members' own records, and the series may have further members that aren't given here. A pair of members is compared in the methods that have both. The methods disagree on it if two put it in opposite orders, each by more than any stated margin, and it's otherwise too close to tell if one is within that margin. Signs are counted likewise. A percentage is null where the mean size is within the margin. Agreement between methods doesn't show that they're right.", "quantities": [{"quantity": "the adsorption energy, in eV", "methods_and_checks": ["Plane-wave PAW DFT on slabs in the DFT code, with no zero-point terms. A learned potential proposed the structures, r²SCAN+rVV10 converged them, and any other method is a single point on those. This sort of step hasn't been checked against measurements. Where 17 saddles from the same search were set against experiments, mostly for small molecules on silicon and metals, r²SCAN+rVV10's energy from the gas was off by 0.38 eV on average (70% of their mean size), and too low in 16. RPBE has no dispersion term, so can put a state that dispersion binds, as it does a large adsorbed molecule, far too high. The methods' agreement is therefore also counted without it."], "members": [{"member": "HCl", "note": "Its own record lists a doubt. Its path starts after some of the surface's atoms have changed their bonds, whose barrier wasn't calculated.", "r²SCAN+rVV10": -1.23, "HSE06-D3(BJ)": -1.17, "rev-vdW-DF2": -1.05, "RPBE": -0.37, "ωB97M-V": -1.09}, {"member": "HF", "note": "Its own record lists a doubt. Its path starts with one bond already parted, for which no saddle was located. Its path starts after some of the surface's atoms have changed their bonds, whose barrier wasn't calculated.", "r²SCAN+rVV10": -1.83, "HSE06-D3(BJ)": -1.75, "rev-vdW-DF2": -1.75, "RPBE": -1.2, "ωB97M-V": -1.6}], "agreement": {"margin": 0.03, "all methods but RPBE": {"on_each_member's_sign": {"agree": 2, "disagree": 0}, "on_each_pair's_order": {"agree": 1, "disagree": 0}}, "all methods": {"on_each_member's_sign": {"agree": 2, "disagree": 0}, "on_each_pair's_order": {"agree": 1, "disagree": 0}}, "HSE06-D3(BJ) against r²SCAN+rVV10": {"on_each_member's_sign": {"agree": 2, "disagree": 0}, "on_each_pair's_order": {"agree": 1, "disagree": 0}, "mean_difference": 0.07, "mean_absolute_difference_as_percent_of_the_mean_size": 4.6, "mean_absolute_difference_in_changes_between_members_as_percent_of_their_mean_size": 3.3}, "rev-vdW-DF2 against r²SCAN+rVV10": {"on_each_member's_sign": {"agree": 2, "disagree": 0}, "on_each_pair's_order": {"agree": 1, "disagree": 0}, "mean_difference": 0.13, "mean_absolute_difference_as_percent_of_the_mean_size": 8.5, "mean_absolute_difference_in_changes_between_members_as_percent_of_their_mean_size": 16.7}, "ωB97M-V against r²SCAN+rVV10": {"on_each_member's_sign": {"agree": 2, "disagree": 0}, "on_each_pair's_order": {"agree": 1, "disagree": 0}, "mean_difference": 0.185, "mean_absolute_difference_as_percent_of_the_mean_size": 12.1, "mean_absolute_difference_in_changes_between_members_as_percent_of_their_mean_size": 15.0}, "RPBE against r²SCAN+rVV10": {"on_each_member's_sign": {"agree": 2, "disagree": 0}, "on_each_pair's_order": {"agree": 1, "disagree": 0}, "mean_difference": 0.745, "mean_absolute_difference_as_percent_of_the_mean_size": 48.7, "mean_absolute_difference_in_changes_between_members_as_percent_of_their_mean_size": 38.3}}}, {"quantity": "the reaction energy, in eV", "methods_and_checks": ["Plane-wave PAW DFT on slabs in the DFT code, with no zero-point terms. A learned potential proposed the structures, r²SCAN+rVV10 converged them, and any other method is a single point on those. This sort of step hasn't been checked against measurements. Where 17 saddles from the same search were set against experiments, mostly for small molecules on silicon and metals, r²SCAN+rVV10's energy from the gas was off by 0.38 eV on average (70% of their mean size), and too low in 16. RPBE has no dispersion term, so can put a state that dispersion binds, as it does a large adsorbed molecule, far too high. The methods' agreement is therefore also counted without it."], "members": [{"member": "HCl", "note": "Its own record lists a doubt. Its path starts after some of the surface's atoms have changed their bonds, whose barrier wasn't calculated.", "r²SCAN+rVV10": -1.05, "HSE06-D3(BJ)": -1.17, "rev-vdW-DF2": -0.97, "RPBE": -0.91, "ωB97M-V": -1.08}, {"member": "HF", "note": "Its own record lists a doubt. Its path starts after some of the surface's atoms have changed their bonds, whose barrier wasn't calculated.", "r²SCAN+rVV10": -0.44, "HSE06-D3(BJ)": -0.45, "rev-vdW-DF2": -0.45, "RPBE": -0.62, "ωB97M-V": -0.44}], "agreement": {"margin": 0.03, "all methods but RPBE": {"on_each_member's_sign": {"agree": 2, "disagree": 0}, "on_each_pair's_order": {"agree": 1, "disagree": 0}}, "all methods": {"on_each_member's_sign": {"agree": 2, "disagree": 0}, "on_each_pair's_order": {"agree": 1, "disagree": 0}}, "HSE06-D3(BJ) against r²SCAN+rVV10": {"on_each_member's_sign": {"agree": 2, "disagree": 0}, "on_each_pair's_order": {"agree": 1, "disagree": 0}, "mean_difference": -0.065, "mean_absolute_difference_as_percent_of_the_mean_size": 8.7, "mean_absolute_difference_in_changes_between_members_as_percent_of_their_mean_size": 18.0}, "rev-vdW-DF2 against r²SCAN+rVV10": {"on_each_member's_sign": {"agree": 2, "disagree": 0}, "on_each_pair's_order": {"agree": 1, "disagree": 0}, "mean_difference": 0.035, "mean_absolute_difference_as_percent_of_the_mean_size": 6.0, "mean_absolute_difference_in_changes_between_members_as_percent_of_their_mean_size": 14.8}, "ωB97M-V against r²SCAN+rVV10": {"on_each_member's_sign": {"agree": 2, "disagree": 0}, "on_each_pair's_order": {"agree": 1, "disagree": 0}, "mean_difference": -0.015, "mean_absolute_difference_as_percent_of_the_mean_size": 2.0, "mean_absolute_difference_in_changes_between_members_as_percent_of_their_mean_size": 4.9}, "RPBE against r²SCAN+rVV10": {"on_each_member's_sign": {"agree": 2, "disagree": 0}, "on_each_pair's_order": {"agree": 1, "disagree": 0}, "mean_difference": -0.02, "mean_absolute_difference_as_percent_of_the_mean_size": 21.5, "mean_absolute_difference_in_changes_between_members_as_percent_of_their_mean_size": 52.5}}}]}